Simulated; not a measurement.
{"formula": "Na2PtSe2", "space_group": "Cmc2_1", "property": "lattice thermal conductivity", "of": {"temperature_K": 600}, "method": {"name": "the phonons' Boltzmann equation with three-phonon, four-phonon and isotope scattering, and wave-like tunnelling between branches, on forces from r²SCAN", "program": "The DFT code, phono3py 4.13 and FourPhonon 1.3, with our own scripts for the force constants", "known_error": "In our tests near 300 K, some in PBEsol, crystals that were too anharmonic for this method or had imaginary modes came out at 0.3 to 4 times the measured value."}, "notes": ["The crystal is taken as perfectly ordered, and any mixing of its elements on one kind of site, as in a solid solution, would usually lower the conductivity, and greatly if their masses differ widely.", "An element's sites are numbered in the order in which the structure lists them.", "Wavevectors q are in the reciprocal axes of the conventional cell.", "The values leave out spin–orbit coupling.", "The remaining notes are on the crystal's structure and ground state.", "The gap in r²SCAN is typically 20 to 30% too narrow, by our tests."], "caution": "Some of these results are doubtful; see the notes after them.", "structure": {"cell": {"a": 3.709, "b": 10.748, "c": 11.309}, "sites": [["Na", "4a", 0, 0.0618, 0], ["Na", "4a", 0, 0.3253, 0.2287], ["Pt", "4a", 0, 0.3632, 0.882], ["Se", "4a", 0, 0.0511, 0.2611], ["Se", "4a", 0, 0.2225, 0.503]], "relaxed_in": "r²SCAN", "starting_structure": "a calculated one from the Materials Project"}, "values": {"conductivity_W_per_m_K": null}, "ground_state": {"method": "r²SCAN", "program": "dft", "energy_above_hull_meV_per_atom": 0, "magnetic_order": "none"}, "notes_on_the_results": {"notes": ["The conductivity isn't settled, since in displacements as large as thermal motion's at 600 K the cubic forces are 32.3% of the harmonic ones, and we trust force constants of the lattice at rest only up to 30%. The fitted force constants give no imaginary phonon.", "Its phonons' widths are on average 9.9% of their frequencies, where we trust this perturbation theory only up to 8%. Without four-phonon scattering, whose calculated rates are unsure once they are so high, the mean width would be 6.3%. The solution itself came to 0.96 W/(m K), as a mean over directions. That and the figures below may be far off, and count as no values. In our tests, crystals that were too anharmonic mostly came out at 0.4 to 0.9 times their measured conductivities, but CuI at 4 times. The force constants were fitted to the forces in 142 randomly displaced supercells, with Born charges found by perturbation theory with r²SCAN.", "By direction, the solution came to 2.04 W/(m K) along a, 0.45 along b and 0.39 along c.", "The heat capacity is 1.82 MJ/(m³ K). In displacements as large as classical thermal motion's, the cubic forces are 32% of the harmonic ones. The strongest bonds set that figure, which says little of a loosely held atom. Over all the modes, most of which carry little heat, the phonons' widths are on average 9.9% of their frequencies, and would be 6.3% without four-phonon scattering. Four-phonon collisions make 25% of the scattering of those that carry the heat.", "Half of the heat is carried by phonons below 48 cm⁻¹, and nine tenths below 102, in a spectrum that reaches 233. Half is carried by free paths of over 4.7 nm, in modes that hold 2.1% of the heat capacity. Half is carried by phonons that are faster than 2.1 km/s, and half by those that live longer than 2.1 ps. These medians follow whichever modes still carry the heat, so more scattering can raise them. Those figures are of the mean over directions. In the worst one, half of the heat is carried by modes that hold 0.20% of the heat capacity, and the carriers' velocities have a median component that way of 1.1 km/s, and their lifetimes a median of 5.3 ps. In the best, those are 1.9%, 2.3 km/s and 1.9 ps.", "By frequency, in steps of 20 cm⁻¹ from zero, the shares of the heat are 12, 32, 27, 14, 5, 4 and 3%, with 3% above 140. By branch, counted from the lowest at each wavevector, the first 6 carry 12, 19, 21, 14, 12 and 7%, and the other 24 together 15%.", "These are the 8 modes with the largest shares of the heat on this mesh of 850 wavevectors, each with its number of equivalent wavevectors, its frequency, speed and lifetime, and their joint share: branch 3 at q = (1/17, 0, 0), ×2, 24 cm⁻¹, 4.5 km/s, 23 ps, 4.4%; branch 3 at q = (1/17, 0, 1/5), ×4, 26 cm⁻¹, 4.1 km/s, 7.9 ps, 2.4%; branch 2 at q = (1/17, 1/5, 1/5), ×8, 22 cm⁻¹, 2.1 km/s, 14 ps, 2.0%; branch 3 at q = (1/17, 1/5, 0), ×4, 27 cm⁻¹, 3.9 km/s, 6.7 ps, 1.9%; branch 4 at q = (2/17, 0, 0), ×2, 48 cm⁻¹, 4.3 km/s, 11 ps, 1.5%; branch 5 at q = (2/17, 0, 1/5), ×4, 49 cm⁻¹, 4.2 km/s, 5.9 ps, 1.5%; branch 2 at q = (0, 0, 1/5), ×2, 10 cm⁻¹, 1.6 km/s, 45 ps, 1.3%; branch 2 at q = (0, 1/5, 0), ×2, 10 cm⁻¹, 1.6 km/s, 45 ps, 1.3%. The modes nearest Γ also stand for the longer waves that the mesh misses, so their shares, and those of the lowest frequencies, depend on the mesh. The four-phonon rates are sampled at random, so the lifetime and share of a mode that is scattered mostly that way can be far off.", "It would be 34% higher without four-phonon scattering, the same with one isotope of each element, and 1% lower by relaxation times, which treat every collision as resisting the flow. Tunnelling between modes gives 20% of it, or 0.19 W/(m K), which is left out of the shares of the heat above. Our own correction for the longest sound waves, which phono3py's mesh samples poorly, gives 7% of the conductivity. In grains of 100 nm, whose walls scatter every phonon, it is 0.87 W/(m K), or 91% as much. That includes 0.19 W/(m K) of tunnelling, which was calculated again with the walls' scattering added to the modes' widths. Of the heat in those grains, tunnelling aside, half is carried below 49 cm⁻¹ and nine tenths below 110, and the lowest three branches carry 48%. With tunnelling, the conductivity within such a grain is 1.86 W/(m K) along a, 0.40 along b and 0.35 along c. Tunnelling isn't calculated again for the mean values without four-phonon scattering and with one isotope of each element, but is held at 0.19 W/(m K).", "By the fitted force constants, the lowest optical mode at Γ is 21 cm⁻¹, moving the atoms mostly along a, with 52% of its kinetic energy on Pt and 40% on Se (20% on Se1 and 20% on Se2); and the lowest mode of the waves that double the cell, at q = (0, 0, 1/2), is 15 cm⁻¹, moving the atoms mostly along a, with 50% of its kinetic energy on Pt and 40% on Se (20% on Se1 and 20% on Se2). Under 40 cm⁻¹ the fit can be off by tens of cm⁻¹, and can hide a weak instability. A mode can be low because its atoms are heavy, so these shares needn't show which atom is held most loosely.", "At 600 K its phonons are strongly damped. Heat then also shifts their frequencies, which is left out, and can change the value by a third or more.", "A separate calculation of its harmonic spectrum, by frozen waves, found no imaginary mode at its own wavevectors.", "The remaining notes are on the crystal's structure and ground state.", "An estimate puts this formula's other structure higher. It rests on a stored DFT result in the DFT code's r²SCAN+rVV10, shifted by a fit to the scale of the DFT code's r²SCAN. Only the shift depends on a structure that a learned potential relaxed."]}, "run_times": {"this_property": ["Drawing of randomly displaced supercells: 2 s on 4 vCPUs (AMD EPYC).", "r²SCAN single point, 120 runs: from 8 s (40 atoms, 9 k-points) to 27 s (50 atoms, 16 k-points) on 16 vCPUs (AMD EPYC), summing to 29 min.", "r²SCAN single point, 26 runs (30 atoms): from 22 s to 29 s (both of those: 12 k-points) on 4 vCPUs (AMD EPYC), summing to 11 min.", "r²SCAN DFPT permittivity and Born charges with their ground state (10 atoms, 80 k-points, further k-points of its own for the field's response): 47 s on 16 vCPUs (AMD EPYC).", "phono3py and FourPhonon, phonon Boltzmann transport with three-phonon scattering and randomly sampled four-phonon processes, after a fit of force constants to given forces (10 atoms, 850 three-phonon q-points): 3.7 min on 16 vCPUs (Intel Xeon).", "Together these used 9.8 vCPU-hours."]}}